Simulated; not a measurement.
{"formula": "Cr2AlC", "space_group": "P6_3/mmc", "property": "the elastic constants, and the bulk, shear and Young's moduli", "method": {"name": "small strains, starting from the crystal as relaxed in LAK", "program": "VASP 6.6.1", "run_in": "LAK", "as_run": ["VASP strained the relaxed crystal, in LAK."], "in_general": "The cell is strained slightly along each independent direction, its atoms are relaxed, and the elastic constants are read from the stresses, in the ground state's own method and magnetic order. The moduli are Hill's means for a dense polycrystal at 0 K. They say how a perfect crystal gives at first, and nothing of when it yields or breaks. Our DFT code, VASP or ABINIT gives the forces and stresses, and our own scripts fit the constants to them. Outside our DFT code they also relax the atoms, and they correct VASP's stress for its cutoff."}, "notes": ["VASP strained the relaxed crystal, in LAK."], "values": {"bulk_modulus_in_GPa": 134, "shear_modulus_in_GPa": 117, "Young's_modulus_in_GPa": 272}, "structure": {"cell": {"a": 2.866, "c": 13.328}, "sites": [["Cr", "4f", "1/3", "2/3", 0.5888], ["Al", "2c", "1/3", "2/3", 0.25], ["C", "2a", 0, 0, 0]], "relaxed_in": "LAK", "starting_structure": "a calculated one from the Materials Project"}, "notes_on_the_results": {"notes": ["Elastic constants in GPa (atoms relaxed under strains of about 2%, x along a and y in the plane of a and b, averaged over magnetic domains): C₁₁ = 285, C₁₂ = 45.6, C₁₃ = 61.4, C₃₃ = 297, C₄₄ = 116.", "A polycrystal, by Hill's mean: bulk modulus 134 GPa, shear modulus 117 GPa, Young's modulus 272 GPa, Poisson's ratio 0.16."]}, "run_times": {"this_calculation": ["The learned potential PET-OMat, finite-difference Hessian to precondition DFT's relaxation, 7 runs (16 atoms): 8 to 12 s each on 4 vCPUs (AMD EPYC), summing to 72 s.", "VASP, LAK relaxation in a fixed cell for the elastic constants, 7 runs (16 atoms, 1,200 k-points, spin-polarised): from 63 min (3 steps) to 6.8 h (7 steps) on 32 vCPUs, summing to 21 h.", "Together these used 661 vCPU-hours."]}}